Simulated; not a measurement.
{"formula": "C6H8N2O", "space_group": "P2_1/c", "property": "electric field gradients and quadrupole couplings", "method": {"name": "r²SCAN+rVV10", "program": "dft", "known_error": "In our tests on 74 crystals, 83 quadrupole couplings of various elements lay typically 10% from the measured ones, and within 25% four times in five, though small ones can be far off."}, "notes": ["The gradients are for atoms at rest. Vzz is the tensor's principal value of largest size. A coupling is the size of eQVzz/h, for the isotope's tabulated quadrupole moment Q (Stone, IAEA, INDC(NDS)-0833, 2021). A site's number counts its element's sites in the structure's order.", "Our tests had no ²H, and no ¹⁴N in a molecule. Where water or a CH₃, NH₃ or NH₄ group turns, a measured coupling is an average, and can be far smaller.", "The remaining notes are on the crystal's structure and ground state.", "In a crystal of molecules, the gap in r²SCAN+rVV10 was typically 35 to 45% narrower than by G₀W₀ in our tests."], "caution": "Some of these results are doubtful; see the notes after them.", "structure": {"cell": {"a": 6.864, "b": 4.641, "c": 18.682, "beta": 93.49}, "sites": [["C", "4e", 0.0202, 0.1852, 0.3934], ["C", "4e", 0.0414, 0.1616, 0.8295], ["C", "4e", 0.2068, 0.2075, 0.7929], ["C", "4e", 0.3159, 0.5425, 0.8833], ["C", "4e", 0.3479, 0.0967, 0.3195], ["C", "4e", 0.4579, 0.7425, 0.4173], ["H", "4e", 0.0711, 0.512, 0.6895], ["H", "4e", 0.1364, 0.656, 0.017], ["H", "4e", 0.2257, 0.6055, 0.5823], ["H", "4e", 0.2265, 0.092, 0.7434], ["H", "4e", 0.2885, 0.0983, 0.6024], ["H", "4e", 0.3905, 0.5288, 0.4141], ["H", "4e", 0.4785, 0.0547, 0.2916], ["H", "4e", 0.4819, 0.7061, 0.9746], ["O", "4e", 0.3635, 0.2258, 0.1162], ["N", "4e", 0.148, 0.711, 0.0704], ["N", "4e", 0.1559, 0.4995, 0.9198]], "relaxed_in": "r²SCAN+rVV10", "starting_structure": "a measured one from the Crystallography Open Database"}, "values": {"sites": {"C1": {"Vzz_1e21_V_per_m2": 2.68, "asymmetry": 0.75}, "C2": {"Vzz_1e21_V_per_m2": 1.94, "asymmetry": 0.39}, "C3": {"Vzz_1e21_V_per_m2": 3.77, "asymmetry": 0.12}, "C4": {"Vzz_1e21_V_per_m2": 2.99, "asymmetry": 0.59}, "C5": {"Vzz_1e21_V_per_m2": 1.99, "asymmetry": 0.01}, "C6": {"Vzz_1e21_V_per_m2": 3.33, "asymmetry": 0.31}, "H1": {"Vzz_1e21_V_per_m2": 2.89, "asymmetry": 0.08, "isotope": "2H", "quadrupole_coupling_size_MHz": 0.2, "highest_NQR_line_MHz": 0.154}, "H2": {"Vzz_1e21_V_per_m2": 2.83, "asymmetry": 0.18, "isotope": "2H", "quadrupole_coupling_size_MHz": 0.196, "highest_NQR_line_MHz": 0.156}, "H3": {"Vzz_1e21_V_per_m2": 3.06, "asymmetry": 0.18, "isotope": "2H", "quadrupole_coupling_size_MHz": 0.211, "highest_NQR_line_MHz": 0.168}, "H4": {"Vzz_1e21_V_per_m2": 2.85, "asymmetry": 0.03, "isotope": "2H", "quadrupole_coupling_size_MHz": 0.197, "highest_NQR_line_MHz": 0.15}, "H5": {"Vzz_1e21_V_per_m2": 3.02, "asymmetry": 0.18, "isotope": "2H", "quadrupole_coupling_size_MHz": 0.209, "highest_NQR_line_MHz": 0.166}, "H6": {"Vzz_1e21_V_per_m2": 2.67, "asymmetry": 0.07, "isotope": "2H", "quadrupole_coupling_size_MHz": 0.184, "highest_NQR_line_MHz": 0.142}, "H7": {"Vzz_1e21_V_per_m2": 2.96, "asymmetry": 0.06, "isotope": "2H", "quadrupole_coupling_size_MHz": 0.205, "highest_NQR_line_MHz": 0.157}, "H8": {"Vzz_1e21_V_per_m2": 2.63, "asymmetry": 0.07, "isotope": "2H", "quadrupole_coupling_size_MHz": 0.182, "highest_NQR_line_MHz": 0.139}, "O": {"Vzz_1e21_V_per_m2": 15.8, "asymmetry": 1.0, "isotope": "17O", "quadrupole_coupling_size_MHz": 9.77, "highest_NQR_line_MHz": 2.59}, "N1": {"Vzz_1e21_V_per_m2": -6.56, "asymmetry": 0.48, "Vzz_axis": "at 76° to the line to its nearest atom, an H", "isotope": "14N", "quadrupole_coupling_size_MHz": 3.24, "highest_NQR_line_MHz": 2.82}, "N2": {"Vzz_1e21_V_per_m2": -7.71, "asymmetry": 0.15, "Vzz_axis": "at 59° to its shortest bond (to C)", "isotope": "14N", "quadrupole_coupling_size_MHz": 3.81, "highest_NQR_line_MHz": 3.0}}}, "ground_state": {"method": "r²SCAN+rVV10", "program": "dft", "energy_above_hull_meV_per_atom": 162, "magnetic_order": "none"}, "notes_on_the_results": {"notes": ["By Löwdin's projections, N1's p orbital along the axis of Vzz holds 1.65 electrons, and the two across it 1.29 each on average; N2's p orbital along the axis of Vzz holds 1.58 electrons, and the two across it 1.20 each on average. These counts move charge from anions to cations, so they compare only between sites with like neighbours, and to about 0.03 electron. In our tests such counts followed large changes of a gradient, but not always those of about 10%.", "Where the asymmetry is near 1, Vzz's sign and axis say little.", "The remaining notes are on the crystal's structure and ground state.", "Its volume ends 7% smaller than in the measured structure from which it began. The calculation leaves out thermal and zero-point expansion."]}, "run_times": {"this_property": ["r²SCAN+rVV10 single point with electric field gradients (68 atoms, 70 k-points): 23 s on 16 vCPUs (Intel Xeon).", "r²SCAN+rVV10 single point (68 atoms, 70 k-points): 44 s on 16 vCPUs (Intel Xeon).", "Together these used 18 vCPU-minutes."]}}